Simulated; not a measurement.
{"defect": "a vacancy of O", "place": "3.2 Å into the amorphous Al₂O₃ from interface 2, amorphous Al₂O₃ over amorphous SiO₂", "stack": "amorphous Al₂O₃ on amorphous SiO₂", "series": ["the O vacancy in a stack of amorphous Al₂O₃ on amorphous SiO₂, by its depth at interface 2, amorphous Al₂O₃ over amorphous SiO₂"], "model": "The clean cell has 235 atoms and is 11.0 × 11.0 Å in the plane. It repeats 11 Å of amorphous Al₂O₃ and 13 Å of amorphous SiO₂, with no vacuum. The periodic stack has 11 Å of amorphous Al₂O₃ and 13 Å of amorphous SiO₂, with two abrupt interfaces and no hydrogen. Both glasses were melted and quenched together, with walls to keep their cations from mixing, on the learned potential NEP89, and then annealed on the learned potential PET-MAD, while a restraint kept the layers from polarising along the normal. This one was chosen from 8 that r²SCAN relaxed, by their energies, gaps, built-in fields and odd coordinations. r²SCAN aged it by keeping whichever of 140 local disturbances lowered it, and relaxed its atoms and its period at a fixed area. It is one model of many possible local structures.", "method": "Plane-wave PAW DFT in our DFT code, with waves that fade out about a cutoff of 510 eV and end at 561, the one k-point (¼, ¼, ¼) and 0.01 eV of Gaussian smearing. The meta-GGA r²SCAN and the screened hybrid HSE06 each relaxed all the atoms, at a fixed lattice. The learned potential PET-MAD, which knows no charge, relaxed 90 starts near this site and proposed 17 forms. Rough neutral single points, and then the relaxed states' orbitals, suggested which charges could be stable with the Fermi level between about -0.2 and 5.7 eV on HSE06's scale below. No charge past ±4 was tried, nor past ±2 in a cell that differs from the clean one only by an O atom or an added H. r²SCAN relaxed the likeliest forms, and some that were built by rule, with the charge +2, +1, 0 or −1. In each charge that it held, it also relaxed any new form among the lowest two that another learned potential found from those forms and 32 or more distortions. That search had two rounds, whose starts and forms are counted together, repeats included. The second had more and other distortions, and handed up to twice as many forms to r²SCAN. HSE06 relaxed the lowest of them and further starts, with the charge +2, +1, 0, −1 or −2. Each charge's lowest state was then solved again, in every functional, with a free spin and a search for lower electronic states. A charge counts only if it stays at the defect. Its periodic images are removed by this study's own solution of Komsa and Pasquarello's model, with a Gaussian charge and a fitted dipole between layers of calculated permittivity, lined up at the far atoms. As a check, HSE06 relaxed each state again in a cell of twice the area, without that search. A layer's band edges are calculated apart, in the same functional on a k-mesh, and lined up by the potential at its inner atoms. They are the bulk material's, and lack a thin layer's confinement, though a monolayer's are those of the lone sheet. A crystal's have r²SCAN's shift from spin–orbit coupling, which nothing else has, and a glass's lie in the tails of its bands. No energy has vibrations or temperature.", "known_errors": "Against 10 measured levels of dangling bonds at Si and SiC under SiO₂, HSE06 was 0.58 eV off on average (28% of the gap). That failed our check, as it did no better between like cases than predicting no change. On Si its +1/0 levels were on average 0.31 eV too low (28%), and its 0/−1 levels 0.13 eV too high (12%). On SiC those of a C adatom over a second-layer C, which may not be the measured centre, were 2.01 eV too high (62%). Against 46 measured levels of main-group defects in bulk crystals, placed in the middle of such stacks' channels, HSE06 gave a value for 43, and was 0.13 eV off on average (7% of the gap). That missed our marks, but beat predicting no change between like cases. Against 24 measured levels of transition metals placed likewise, HSE06 was 0.18 eV off on average (13% of the gap). That passed our check. Against 9 measured levels in insulators, which are less surely assigned, HSE06 gave a value for 7, and was 0.54 eV off on average (8% of the insulator's calculated gap), mostly too low. That missed our marks, but beat predicting no change between like cases. Against 36 measured valence offsets at insulators, HSE06 was 0.73 eV off on average (36% of their size), mostly too low. That missed our marks, but beat predicting no change between like cases. HSE06's isotropic hyperfine couplings were a median of 22% from 9 measured ones. That missed our marks, but beat predicting no change between like cases. A 4×4 k-mesh moved r²SCAN's formation energies of seven defects by up to 0.03 eV (about 1%) in a stack on Si that is 12 Å wide, and a Si vacancy's by 0.18 eV (about 5%) in one of 11 Å. The search for forms had one round unless the method says two, and it can miss a lower one, above all in a glass. After one round, a harder search put some charge over 0.1 eV lower in r²SCAN in 18 of 70 random defects, by 0.55 eV on average (19% of those formation energies) and up to 1.3. After two, a third round did so in 8 of 50 others, by 0.47 eV on average (23% of those formation energies) and up to 1.0. A state with fewer than two unpaired electrons had our DFT code's light search for lower electronic states, and its standard one lowered none of 180 such states. In 139 defects, VASP's r²SCAN levels on the same structures differed by 0.02 eV on average (0.8% of the first layer's HSE06 gap).", "notes": ["A cell of twice the area moves HSE06's energy of charge +2 by +0.46 eV and +1 by +0.25 eV, so the values aren't converged to better than that.", "In HSE06 the far atoms' potential fits the model of charge +2 poorly, so its correction is less sure.", "No vacancy was annealed. An ionic glass can close up around an ionised one, so charge +2 may reach lower forms, which would raise its levels. In two bulk cells of amorphous IGZO, anneals gained 0.5 to 0.9 eV, though much of that may have been the glass's own ageing.", "A level within about 1 eV of an edge of amorphous Al₂O₃ may be that of a carrier which the glass traps by itself, beside the defect.", "At a level outside the gap of amorphous Al₂O₃, one of the two charges would in time give its carrier to those bands. It stays at the defect here, since this thin cell's gap is wider or its own atoms hold it."], "conventions": "Edges, levels and orbitals count from each functional's own valence edge of amorphous Al₂O₃, where that layer comes nearest to the defect. A formation energy has the Fermi level there, and exchanges atoms with O₂ molecules. Atoms keep their numbers in the clean stack. The near atoms' places count from the defect's centre, with z across the layers. Each is at its periodic image nearest that, so a bond may cross the cell's edge. An IAO charge is an atom's charge in our DFT code's intrinsic atomic orbitals. A distortion includes any shift of whole layers against each other, which so small a cell can exaggerate.", "the_site_in_the_clean_stack_in_HSE06": {"atoms": [{"atom": "O87", "bonds_angstrom": ["Al 1.752", "Al 1.752", "Al 1.961"], "bond_angles_degrees": [106.8, 123.9, 129.3], "iao_charge": -0.89}], "distances_between_its_neighbours_angstrom": [2.98, 3.09, 3.36]}, "band_edges_eV": {"HSE06": {"amorphous Al₂O₃": {"valence": 0.0, "conduction": 5.44}, "amorphous SiO₂": {"valence": -0.49, "conduction": 6.98}}, "HISS": {"amorphous Al₂O₃": {"valence": 0.0, "conduction": 6.51}, "amorphous SiO₂": {"valence": -0.54, "conduction": 8.0}}, "TASK": {"amorphous Al₂O₃": {"valence": 0.0, "conduction": 6.12}, "amorphous SiO₂": {"valence": -0.61, "conduction": 7.88}}, "r²SCAN": {"amorphous Al₂O₃": {"valence": 0.0, "conduction": 4.37}, "amorphous SiO₂": {"valence": -0.48, "conduction": 5.89}}}, "lowest held charges as the Fermi level rises through the gap of amorphous Al₂O₃": {"HSE06": ["+2", "0"], "HISS": ["+2", "0"], "TASK": ["+2", "0", "−1"], "r²SCAN": ["+2", "0"]}, "charge_transition_levels": [{"charges": "+2/+1", "eV": {"HSE06": 4.16, "HISS": 4.92, "TASK": 3.69, "r²SCAN": 3.24}, "against amorphous Al₂O₃": {"in the gap": ["HSE06", "HISS", "TASK", "r²SCAN"]}, "in_HSE06": {"both_charges_can_be_the_lowest": false, "mass_weighted_distortion_angstrom_root_u": 10.2, "note": "The two charges differ in their bonds, so the distortion and any relaxation energy include that rebonding, which may have a barrier.", "from the edges of amorphous Al₂O₃, eV": {"over_valence": 4.16, "under_conduction": 1.28}, "from the edges of amorphous SiO₂, eV": {"over_valence": 4.64, "under_conduction": 2.83}, "at the fixed atoms of charge +1": {"vertical_level_eV": 1.32, "relaxation_energy_eV": 2.83}, "eV in a cell of twice the area": 3.95}}, {"charges": "+2/0", "eV": {"HSE06": 3.67, "HISS": 4.36, "TASK": 3.3, "r²SCAN": 2.85}, "against amorphous Al₂O₃": {"in the gap": ["HSE06", "HISS", "TASK", "r²SCAN"]}, "in_HSE06": {"both_charges_can_be_the_lowest": true, "mass_weighted_distortion_angstrom_root_u": 18.1, "note": "The two charges differ in their bonds, so the distortion and any relaxation energy include that rebonding, which may have a barrier.", "from the edges of amorphous Al₂O₃, eV": {"over_valence": 3.67, "under_conduction": 1.77}, "from the edges of amorphous SiO₂, eV": {"over_valence": 4.15, "under_conduction": 3.32}, "eV in a cell of twice the area": 3.44}}, {"charges": "+1/0", "eV": {"HSE06": 3.18, "HISS": 3.79, "TASK": 2.9, "r²SCAN": 2.45}, "against amorphous Al₂O₃": {"in the gap": ["HSE06", "HISS", "TASK", "r²SCAN"]}, "in_HSE06": {"both_charges_can_be_the_lowest": false, "mass_weighted_distortion_angstrom_root_u": 16.0, "note": "The two charges differ in their bonds, so the distortion and any relaxation energy include that rebonding, which may have a barrier.", "from the edges of amorphous Al₂O₃, eV": {"over_valence": 3.18, "under_conduction": 2.26}, "from the edges of amorphous SiO₂, eV": {"over_valence": 3.67, "under_conduction": 3.81}, "at the fixed atoms of charge +1": {"vertical_level_eV": 5.26, "relaxation_energy_eV": 2.09}, "at the fixed atoms of charge 0": {"vertical_level_eV": 0.43, "relaxation_energy_eV": 2.75}, "eV in a cell of twice the area": 2.93}}, {"charges": "0/−1", "eV": {"HSE06": 5.74, "HISS": 6.57, "TASK": 5.42}, "against amorphous Al₂O₃": {"over the conduction edge": ["HSE06", "HISS"], "in the gap": ["TASK"]}, "in_HSE06": {"both_charges_can_be_the_lowest": true, "note": "The two charges differ in their bonds, so the distortion and any relaxation energy include that rebonding, which may have a barrier.", "from the edges of amorphous Al₂O₃, eV": {"over_valence": 5.74, "under_conduction": -0.3}, "from the edges of amorphous SiO₂, eV": {"over_valence": 6.22, "under_conduction": 1.25}, "at the fixed atoms of charge −1": {"vertical_level_eV": 4.26, "relaxation_energy_eV": 1.48}, "eV in a cell of twice the area": 5.75}}], "U = E(q+1) + E(q−1) − 2E(q), in eV, by q": {"+1": {"HSE06": -0.98, "HISS": -1.13, "TASK": -0.79, "r²SCAN": -0.79}, "0": {"HSE06": 2.56, "HISS": 2.78, "TASK": 2.52}}, "charge_states": [{"charge": "+2", "formation_energy_eV": {"HSE06": -1.1, "HISS": -2.05, "r²SCAN": 0.85}, "in_HSE06": {"net_spin_moment_mu_B": 0, "atoms": [{"atom": "Al42", "bonds_angstrom": {"O75": 1.745, "O212": 1.754, "O169": 1.757, "O192": 1.778}, "bond_angles_degrees": [88.8, 106.6, 107.3, 110.9, 115.0, 127.7], "iao_charge": 1.39, "iao_charge_in_the_clean_stack": 1.38}, {"atom": "Al5", "bonds_angstrom": {"O79": 1.756, "O99": 1.778, "O100": 1.823, "O89": 1.887}, "bond_angles_degrees": [92.5, 96.9, 102.1, 107.1, 123.7, 138.1], "iao_charge": 1.39, "iao_charge_in_the_clean_stack": 1.37}, {"atom": "Al14", "bonds_angstrom": {"O167": 1.785, "O97": 1.827, "O221": 1.84, "O93": 1.901, "O99": 1.928}, "iao_charge": 1.34, "iao_charge_in_the_clean_stack": 1.33}, {"atom": "Al33", "bonds_angstrom": {"O73": 1.826, "O58": 1.877, "O212": 1.881, "O125": 1.917, "O113": 2.054}, "iao_charge": 1.31, "iao_charge_in_the_clean_stack": 1.38}, {"atom": "O75", "bonds_angstrom": {"Al26": 1.737, "Al42": 1.745, "Al23": 1.799}, "bond_angles_degrees": [94.1, 126.4, 139.0], "iao_charge": -0.92, "iao_charge_in_the_clean_stack": -0.93}, {"atom": "Al37", "bonds_angstrom": {"O101": 1.689, "O221": 1.772, "O197": 1.784, "O100": 1.824}, "bond_angles_degrees": [87.1, 99.0, 107.2, 114.7, 117.5, 124.6], "iao_charge": 1.38, "iao_charge_in_the_clean_stack": 1.35}, {"atom": "O99", "bonds_angstrom": {"Al5": 1.778, "Al3": 1.925, "Al14": 1.928}, "bond_angles_degrees": [88.4, 128.0, 141.8], "iao_charge": -0.88, "iao_charge_in_the_clean_stack": -0.92}, {"atom": "Al41", "bonds_angstrom": {"O199": 1.805, "O59": 1.807, "O185": 1.811, "O123": 1.91, "O92": 1.912}, "iao_charge": 1.3, "iao_charge_in_the_clean_stack": 1.31}], "distances_across_the_defect_angstrom": {"Al5–Al14": 3.33, "Al42–Al5": 4.09, "Al42–Al14": 4.65}, "new_bonds_angstrom": {"Al5–O89": 1.89, "Al11–O121": 2.06, "Al14–O99": 1.93, "Al16–O123": 2.02, "Al27–O67": 1.89, "Al32–O118": 1.94, "Al33–O113": 2.05, "Al33–O125": 1.92, "Al41–O92": 1.91, "Al42–O75": 1.75}, "broken_bonds_angstrom": {"Al33–O75": 2.97, "Al37–O99": 2.94, "Al41–O67": 2.6}, "largest_move_of_a_host_atom_angstrom": {"within 5 Å": 1.34, "beyond": 0.82}, "included_correction_for_periodic_images_eV": 0.25, "near_atoms_angstrom": {"O99": [-0.54, 0.14, -1.29], "Al5": [1.18, -0.28, -1.42], "Al14": [-1.96, -0.9, -0.52], "O167": [-2.11, -1.36, 1.2], "O79": [2.09, 1.21, -1.37], "O89": [2.44, -1.35, -0.5], "O93": [-2.67, 0.87, -0.54], "O212": [0.45, -1.22, 2.55], "Al42": [1.24, 0.34, 2.62], "O169": [-0.02, 1.57, 2.61], "Al3": [-1.87, 1.31, -2.05], "O221": [-1.37, -2.33, -1.51], "O192": [2.54, 0.95, 1.58], "O100": [0.91, -1.25, -2.94], "Al44": [-1.31, -1.51, 2.75], "O183": [1.32, 3.1, 0.51], "O199": [-1.46, 2.99, 0.93], "O82": [0.57, -3.53, 0.0], "Al37": [-0.68, -2.13, -3.13], "O97": [-3.71, -1.41, -0.64], "O75": [2.33, 0.43, 3.98], "Al33": [1.21, -2.32, 3.87], "O123": [-1.81, -4.41, 0.28], "O197": [-0.09, -3.81, -2.98], "O73": [2.91, -2.14, 3.23], "Al26": [3.56, 1.28, 3.09], "O113": [1.21, -3.97, 2.64], "Al41": [-1.88, 4.73, 0.7], "O101": [-1.58, -1.83, -4.53], "O59": [-0.26, 5.08, 1.42], "O58": [0.85, -1.13, 5.27], "O185": [-3.1, 4.73, -0.64], "O92": [-3.13, 4.61, 2.13], "Al23": [2.49, -0.25, 5.64], "O125": [0.6, -3.75, 4.99]}}, "change of HSE06's formation energy in a cell of twice the area, eV": 0.46}, {"charge": "+1", "formation_energy_eV": {"HSE06": 3.06, "HISS": 2.87, "r²SCAN": 4.1}, "in_HSE06": {"net_spin_moment_mu_B": 1, "atoms": [{"atom": "Al42", "bonds_angstrom": {"O212": 1.753, "O75": 1.758, "O169": 1.759, "O192": 1.776}, "bond_angles_degrees": [87.8, 107.5, 107.8, 107.9, 112.2, 131.7], "iao_charge": 1.37, "iao_charge_in_the_clean_stack": 1.38}, {"atom": "Al5", "bonds_angstrom": {"O79": 1.785, "O100": 1.836, "O89": 1.882}, "bond_angles_degrees": [100.2, 100.5, 111.5], "iao_charge": 1.01, "iao_charge_in_the_clean_stack": 1.37}, {"atom": "Al14", "bonds_angstrom": {"O221": 1.832, "O97": 1.841, "O167": 1.844, "O93": 1.887, "O99": 1.898}, "iao_charge": 1.27, "iao_charge_in_the_clean_stack": 1.33}, {"atom": "O99", "bonds_angstrom": {"Al3": 1.793, "Al37": 1.887, "Al14": 1.898}, "bond_angles_degrees": [95.8, 95.9, 138.7], "iao_charge": -0.89, "iao_charge_in_the_clean_stack": -0.92}, {"atom": "Al33", "bonds_angstrom": {"O73": 1.827, "O212": 1.858, "O58": 1.888, "O125": 1.92, "O113": 2.049}, "iao_charge": 1.31, "iao_charge_in_the_clean_stack": 1.38}, {"atom": "O75", "bonds_angstrom": {"Al26": 1.738, "Al42": 1.758, "Al23": 1.79}, "bond_angles_degrees": [94.1, 124.6, 141.0], "iao_charge": -0.92, "iao_charge_in_the_clean_stack": -0.93}, {"atom": "Al41", "bonds_angstrom": {"O199": 1.794, "O59": 1.817, "O185": 1.823, "O123": 1.868, "O92": 1.935}, "iao_charge": 1.29, "iao_charge_in_the_clean_stack": 1.31}, {"atom": "O67", "bonds_angstrom": {"Al35": 1.785, "Al48": 1.845, "Al27": 1.901}, "bond_angles_degrees": [91.8, 126.5, 128.8], "iao_charge": -0.89, "iao_charge_in_the_clean_stack": -0.91}], "distances_across_the_defect_angstrom": {"Al5–Al14": 3.26, "Al42–Al5": 3.76, "Al42–Al14": 4.67}, "new_bonds_angstrom": {"Al5–O89": 1.88, "Al11–O121": 2.09, "Al14–O99": 1.9, "Al16–O123": 2.0, "Al27–O67": 1.9, "Al32–O118": 1.96, "Al33–O113": 2.05, "Al33–O125": 1.92, "Al41–O92": 1.93, "Al42–O75": 1.76}, "broken_bonds_angstrom": {"Al5–O99": 2.55, "Al33–O75": 2.93, "Al41–O67": 2.53}, "largest_move_of_a_host_atom_angstrom": {"within 5 Å": 1.18, "beyond": 0.73}, "hirshfeld_spins": {"Al5": 0.48, "Al14": 0.1, "O99": 0.07}, "hyperfine_couplings_MHz": [{"atom": "Al5", "isotope": "Al-27", "isotropic": 1047.3, "principal_values": [1011.2, 1012.0, 1118.8]}, {"atom": "O99", "isotope": "O-17", "isotropic": -60.6, "principal_values": [-83.0, -49.5, -49.4]}, {"atom": "O89", "isotope": "O-17", "isotropic": -65.6, "principal_values": [-77.1, -60.1, -59.6]}, {"atom": "O79", "isotope": "O-17", "isotropic": -43.0, "principal_values": [-52.8, -38.3, -38.0]}], "localised_orbitals": [{"eV": 2.3, "spin": "up", "filling": 1.0, "share_on_the_near_atoms": 0.92, "largest_shares": {"Al5": 0.49, "O99": 0.1}}, {"eV": 4.78, "spin": "down", "filling": 0.0, "share_on_the_near_atoms": 0.79, "largest_shares": {"Al5": 0.35, "Al14": 0.07, "O99": 0.07}}], "included_correction_for_periodic_images_eV": -0.04, "near_atoms_angstrom": {"Al5": [1.26, -0.44, -1.13], "Al14": [-1.93, -0.87, -0.6], "O99": [-1.07, -0.16, -2.13], "O79": [2.08, 1.14, -1.31], "O93": [-2.48, 0.93, -0.58], "O167": [-2.08, -1.33, 1.18], "Al42": [1.29, 0.32, 2.56], "O212": [0.49, -1.24, 2.56], "O89": [2.65, -1.46, -0.37], "O169": [0.04, 1.56, 2.62], "O221": [-1.46, -2.45, -1.41], "O100": [1.07, -1.29, -2.74], "O192": [2.63, 0.96, 1.59], "Al44": [-1.27, -1.51, 2.71], "Al3": [-2.17, 1.24, -2.33], "O183": [1.39, 3.09, 0.53], "O199": [-1.39, 2.99, 0.97], "Al37": [-0.73, -1.83, -2.95], "O82": [0.64, -3.58, -0.01], "O97": [-3.72, -1.31, -0.64], "Al27": [-0.67, -4.04, -1.2], "Al35": [1.05, 4.17, -0.82], "O75": [2.35, 0.38, 3.96], "Al33": [1.25, -2.32, 3.87], "O123": [-1.76, -4.45, 0.31], "O73": [2.96, -2.16, 3.26], "Al26": [3.6, 1.27, 3.12], "O113": [1.26, -3.97, 2.65], "Al48": [-0.51, 4.05, -2.91], "Al41": [-1.79, 4.72, 0.67], "O59": [-0.17, 5.06, 1.41], "O67": [-0.37, 5.09, -1.39], "O58": [0.87, -1.14, 5.29], "O185": [-3.04, 4.69, -0.66], "O92": [-3.08, 4.62, 2.1], "Al23": [2.5, -0.25, 5.62], "O125": [0.62, -3.75, 5.0]}}, "change of HSE06's formation energy in a cell of twice the area, eV": 0.25, "higher_forms_without_the_electronic_search": {"r²SCAN": [{"eV_higher": 0.65, "net_spin_moment_mu_B": 1, "new_bonds_angstrom": {"Al5–O89": 1.97, "Al14–O99": 1.94, "Al16–O123": 2.15, "Al27–O67": 1.88, "Al41–O92": 1.93}, "broken_bonds_angstrom": {"Al37–O99": 2.75, "Al41–O67": 2.62}}, {"eV_higher": 0.93, "net_spin_moment_mu_B": 1, "new_bonds_angstrom": {"Al5–O89": 2.01}}]}}, {"charge": "0", "formation_energy_eV": {"HSE06": 6.24, "HISS": 6.66, "r²SCAN": 6.55}, "in_HSE06": {"net_spin_moment_mu_B": 0, "atoms": [{"atom": "Al42", "bonds_angstrom": {"O192": 1.81, "O212": 1.813, "O169": 1.822, "Al5": 2.667}, "bond_angles_degrees": [97.7, 97.8, 100.9, 110.4, 118.7, 129.6], "iao_charge": 0.95, "iao_charge_in_the_clean_stack": 1.38}, {"atom": "Al5", "bonds_angstrom": {"O79": 1.796, "O99": 1.841, "O100": 1.913, "Al42": 2.667}, "bond_angles_degrees": [79.3, 89.6, 105.6, 115.6, 124.6, 143.0], "iao_charge": 0.95, "iao_charge_in_the_clean_stack": 1.37}, {"atom": "Al14", "bonds_angstrom": {"O221": 1.751, "O167": 1.755, "O97": 1.771, "O93": 1.782}, "bond_angles_degrees": [87.4, 96.4, 98.0, 113.6, 116.5, 128.3], "iao_charge": 1.31, "iao_charge_in_the_clean_stack": 1.33}], "distances_across_the_defect_angstrom": {"Al42–Al5": 2.67, "Al5–Al14": 3.13, "Al42–Al14": 3.47}, "new_bonds_angstrom": {"Al5–Al42": 2.67}, "largest_move_of_a_host_atom_angstrom": {"within 5 Å": 0.23, "beyond": 0.12}, "localised_orbitals": [{"eV": 1.26, "spin": "both", "filling": 1.0, "share_on_the_near_atoms": 0.94, "largest_shares": {"Al42": 0.3, "Al5": 0.29, "O89": 0.05, "O99": 0.05}}], "included_correction_for_periodic_images_eV": 0.0, "near_atoms_angstrom": {"Al5": [0.79, 0.16, -1.35], "Al42": [0.78, 0.43, 1.3], "Al14": [-2.04, -0.74, -0.36], "O99": [-0.66, 0.46, -2.44], "O212": [0.47, -1.03, 2.33], "O221": [-1.18, -1.83, -1.43], "O93": [-2.46, 0.97, -0.63], "O167": [-2.14, -1.31, 1.3], "O169": [-0.09, 1.65, 2.34], "O79": [2.11, 1.38, -1.46], "O89": [2.71, -1.41, -0.23], "O192": [2.49, 0.99, 1.5], "O100": [1.13, -1.09, -2.75], "Al44": [-1.2, -1.52, 2.74], "Al37": [-0.65, -1.36, -3.08], "O183": [1.35, 3.14, 0.46], "O82": [0.61, -3.44, 0.02], "O97": [-3.67, -1.38, -0.6]}}, "change of HSE06's formation energy in a cell of twice the area, eV": 0.0, "higher_forms_without_the_electronic_search": {"HSE06": [{"eV_higher": 0.04, "net_spin_moment_mu_B": 0, "new_bonds_angstrom": {"Al3–O74": 2.04, "Al5–Al42": 2.59, "Al5–O89": 1.89, "Al14–O99": 1.92}, "broken_bonds_angstrom": {"Al5–O99": 2.91, "Al37–O197": 2.79}}], "r²SCAN": [{"eV_higher": 0.07, "net_spin_moment_mu_B": 0, "new_bonds_angstrom": {"Al3–O74": 2.04, "Al5–Al42": 2.59, "Al5–O89": 1.89, "Al14–O99": 1.94}, "broken_bonds_angstrom": {"Al5–O99": 2.91, "Al37–O197": 2.81}}, {"eV_higher": 0.65, "net_spin_moment_mu_B": 0, "new_bonds_angstrom": {"Al5–O89": 1.97, "Al11–O121": 2.14, "Al14–O99": 1.89, "Al16–O123": 2.0, "Al27–O67": 1.91, "Al32–O118": 1.98, "Al33–O113": 2.07, "Al33–O125": 1.92, "Al41–O92": 1.95, "Al42–O75": 1.8}, "broken_bonds_angstrom": {"Al5–O99": 2.9, "Al33–O75": 2.86, "Al41–O67": 2.5}}, {"eV_higher": 0.86, "net_spin_moment_mu_B": 0, "new_bonds_angstrom": {"Al16–O123": 2.28, "Al33–O113": 2.03, "Al33–O125": 1.98, "Al42–O75": 1.79}, "broken_bonds_angstrom": {"Al33–O75": 2.83, "Al37–O197": 2.73}}]}}, {"charge": "−1", "formation_energy_eV": {"HSE06": 11.97, "HISS": 13.23}, "in_HSE06": {"net_spin_moment_mu_B": 1, "atoms": [{"atom": "Al42", "bonds_angstrom": {"O212": 1.847, "O169": 1.858, "O192": 1.897, "Al5": 2.576}, "bond_angles_degrees": [94.6, 96.7, 97.1, 103.0, 124.5, 132.6], "iao_charge": 0.8, "iao_charge_in_the_clean_stack": 1.38}, {"atom": "Al5", "bonds_angstrom": {"O79": 1.807, "O99": 1.872, "O100": 1.952, "Al42": 2.576}, "bond_angles_degrees": [78.3, 96.5, 104.4, 115.5, 121.3, 141.2], "iao_charge": 0.9, "iao_charge_in_the_clean_stack": 1.37}, {"atom": "Al14", "bonds_angstrom": {"O167": 1.794, "O221": 1.821, "O93": 1.848, "O97": 1.855}, "bond_angles_degrees": [81.6, 88.4, 90.3, 114.1, 120.5, 124.4], "iao_charge": 1.07, "iao_charge_in_the_clean_stack": 1.33}, {"atom": "Al37", "bonds_angstrom": {"O101": 1.707, "O221": 1.78, "O100": 1.818, "O99": 1.842}, "bond_angles_degrees": [82.6, 92.7, 100.1, 119.2, 125.1, 125.7], "iao_charge": 1.36, "iao_charge_in_the_clean_stack": 1.35}, {"atom": "O197", "bonds_angstrom": {"Si155": 1.639, "Al27": 1.749}, "bond_angles_degrees": [152.9], "iao_charge": -0.92, "iao_charge_in_the_clean_stack": -0.89}], "distances_across_the_defect_angstrom": {"Al42–Al5": 2.58, "Al5–Al14": 3.13, "Al42–Al14": 3.14}, "new_bonds_angstrom": {"Al5–Al42": 2.58}, "broken_bonds_angstrom": {"Al37–O197": 2.58}, "largest_move_of_a_host_atom_angstrom": {"within 5 Å": 0.37, "beyond": 0.23}, "hirshfeld_spins": {"Al14": 0.23, "Al42": 0.18, "Al5": 0.12, "O167": 0.06}, "hyperfine_couplings_MHz": [{"atom": "Al14", "isotope": "Al-27", "isotropic": 443.5, "principal_values": [423.1, 423.7, 483.9]}, {"atom": "Al5", "isotope": "Al-27", "isotropic": 328.6, "principal_values": [315.2, 320.0, 350.6]}, {"atom": "O167", "isotope": "O-17", "isotropic": -97.0, "principal_values": [-112.8, -89.4, -88.9]}, {"atom": "O93", "isotope": "O-17", "isotropic": -64.5, "principal_values": [-76.1, -58.9, -58.6]}], "localised_orbitals": [{"eV": 1.29, "spin": "up", "filling": 1.0, "share_on_the_near_atoms": 0.93, "largest_shares": {"Al42": 0.29, "Al5": 0.24, "Al14": 0.07, "O89": 0.05}}, {"eV": 1.76, "spin": "down", "filling": 1.0, "share_on_the_near_atoms": 0.94, "largest_shares": {"Al42": 0.31, "Al5": 0.28, "Al14": 0.06, "O99": 0.05}}, {"eV": 5.02, "spin": "up", "filling": 1.0, "share_on_the_near_atoms": 0.86, "largest_shares": {"Al14": 0.23, "Al42": 0.18, "Al5": 0.14, "O167": 0.07}}], "included_correction_for_periodic_images_eV": 0.1, "near_atoms_angstrom": {"Al42": [0.65, 0.44, 1.2], "Al5": [0.8, 0.32, -1.36], "Al14": [-1.95, -0.64, -0.2], "O221": [-1.21, -1.73, -1.45], "O212": [0.48, -1.03, 2.31], "O99": [-0.7, 0.65, -2.44], "O93": [-2.62, 1.02, -0.68], "O169": [-0.09, 1.69, 2.36], "O167": [-2.23, -1.43, 1.39], "O192": [2.44, 0.99, 1.5], "O79": [2.16, 1.49, -1.55], "O89": [2.75, -1.44, -0.21], "O100": [1.07, -0.96, -2.81], "Al37": [-0.73, -1.09, -3.05], "Al44": [-1.18, -1.51, 2.73], "O82": [0.58, -3.39, 0.04], "O183": [1.32, 3.16, 0.44], "Al27": [-0.71, -3.43, -1.23], "O97": [-3.62, -1.36, -0.55], "O197": [-0.11, -3.59, -2.87], "O101": [-1.52, -1.45, -4.52], "Si155": [0.36, -4.47, -4.17]}}, "change of HSE06's formation energy in a cell of twice the area, eV": 0.01}], "to_add_to_HSE06's_formation_energies_eV": {"with O from amorphous Al₂O₃ that is in equilibrium with the element Al": -5.0}, "HSE06's levels beyond that range, without the electronic search, eV": {"−1/−2": 5.93}, "charges_tried_and_not_held": {"r²SCAN": {"−1": "an electron lay in the stack's own empty states, wholly or in part"}}, "agreement_of_the_functionals": {"formation_energies_of_one_sign": "3 of 4"}, "run_times": ["r²SCAN relaxation in our DFT code, 21 runs (234 to 235 atoms): 40 to 902 s each on 16 vCPUs (AMD EPYC, AMD EPYC 9755, Intel Xeon, Intel Xeon 6975P-C, Intel Xeon Platinum 8488C).", "search of the defect's forms with the learned potential PET-MAD, 2 runs (234 atoms): 491 to 611 s each on 16 vCPUs (AMD EPYC).", "r²SCAN single point with a search for lower states in our DFT code, 4 runs (234 to 235 atoms): 67 to 246 s each on 16 vCPUs (AMD EPYC, Intel Xeon).", "r²SCAN rough single points on the proposed forms in our DFT code, 5 runs (234 atoms): 23 to 101 s each on 16 vCPUs (AMD EPYC 9755, Intel Xeon).", "relaxations with a learned potential, and not DFT, 6 runs (234 atoms): 9 to 20 s each on one shared H100.", "HSE06 relaxation in our DFT code, 2 runs (235 to 470 atoms): 16 to 18 s each on one H200.", "HSE06 single point with a search for lower states in our DFT code (235 atoms): 25 s on one H200.", "HSE06 relaxation in our DFT code, 6 runs (234 atoms): 187 to 4,737 s each on 16 vCPUs (AMD EPYC, AMD EPYC 9755, Intel Xeon).", "HSE06 single point with a search for lower states in our DFT code, 4 runs (234 atoms): 733 to 4,785 s each on 16 vCPUs (AMD EPYC, AMD EPYC 9755, Intel Xeon).", "HISS single point with a search for lower states in our DFT code, 4 runs (234 atoms): 38 to 47 s each on one H100.", "HISS single point with a search for lower states in our DFT code (235 atoms): 36 s on one H200.", "TASK single point with a search for lower states in our DFT code, 4 runs (234 atoms): 10 to 11 s each on one H100.", "TASK single point with a search for lower states in our DFT code (235 atoms): 71 s on 16 vCPUs (AMD EPYC).", "HSE06 single point with a search for lower states in our DFT code, 4 runs (234 atoms): 24 to 33 s each on one H100.", "r²SCAN relaxation in our DFT code (235 atoms): 11 s on one H100.", "HSE06 relaxation in our DFT code, 4 runs (469 atoms): 27 to 79 s each on one H100."]}